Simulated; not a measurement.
{"formula": "Cs6Cl5", "space_group": "C2/m", "property": "relaxed structure and formation energy", "method": {"name": "r²SCAN+rVV10", "program": "dft"}, "notes": ["A learned potential took the relaxation's first steps, and DFT finished it. No distortion of lower symmetry was looked for, except any that an order of spins or orbitals brings, so the crystal may be unstable against one.", "A label such as Cs1 counts that element's sites, in the structure's order.", "The formation energy is relative to bcc Cs and Cl₂ molecules.", "Our list of phases has no other structure of this formula, so none was compared.", "Its gap is called direct or indirect in the zone of the magnetic cell, which is twice as large as the crystal's primitive cell and folds its bands.", "r²SCAN+rVV10 can choose the wrong magnetic order, or give one to a crystal that really has none."], "values": {"formation_energy_eV_per_atom": -2.075, "energy_above_hull_meV_per_atom": 53, "cohesive_energy_eV_per_atom": 3.1, "band_gap_eV": 0.7, "gap_is_direct": false, "least_direct_gap_eV": 0.9, "density_g_per_cm3": 3.2, "volume_Å3_per_atom": 45.97, "magnetic_order": "antiferromagnetic", "kind_of_order_is_decided_in_this_method": true, "net_moment_μB_per_formula_unit": 0.0, "dimensions_of_bonding": 3, "is_polar": false, "nearest_neighbours_Å": {"Cs–Cl": 3.45}, "neighbours": {"Cs1": "5 Cl (1 at 3.45 and 4 at 3.48 Å) [CsCl₅ square pyramid]", "Cs2": "5 Cl (1 at 3.45, 1 at 3.47 and 3 at 3.48 Å) [CsCl₅ square pyramid]", "Cl1": "6 Cs (2 at 3.45 and 4 at 3.48 Å)", "Cl2": "6 Cs (2 at 3.45 and 4 at 3.48 Å)", "Cl3": "6 Cs (2 at 3.47 and 4 at 3.48 Å)"}, "lowest_mixture_of_other_formulas": [{"formula": "CsCl", "space_group": "Pm-3m", "share_of_atoms": 0.909, "formation_energy_eV_per_atom": -2.341, "structure_is_from": "the Materials Project"}, {"formula": "Cs", "share_of_atoms": 0.091}], "energy_above_that_mixture_meV_per_atom": 53}, "structure": {"cell": {"a": 8.523, "b": 14.768, "c": 8.525, "beta": 109.48}, "sites": [["Cs", "4i", 0.2471, 0, 0.752], ["Cs", "8j", 0.2476, 0.1684, 0.2483], ["Cl", "2a", 0, 0, 0], ["Cl", "4g", 0, 0.3339, 0], ["Cl", "4h", 0, 0.1668, 0.5]], "relaxed_in": "r²SCAN+rVV10", "before_relaxation": {"source": "a calculated one from the Alexandria database", "space_group": "C2/m", "cell": {"a": 8.739, "b": 15.118, "c": 8.742, "beta": 109.49}, "sites": [["Cs", "4i", 0.2447, 0, 0.7548], ["Cs", "8j", 0.2457, 0.17, 0.2477], ["Cl", "2a", 0, 0, 0], ["Cl", "4g", 0, 0.3345, 0], ["Cl", "4h", 0, 0.1669, 0.5]]}}, "notes_on_the_results": {"notes": ["The hull is built from a list of measured and predicted phases of these elements, in the same method. Most of those were relaxed by a learned potential and then loosely by DFT, which in a few left the potential's cell as it was. Unlike the crystal, the competing phases and elements weren't searched for opposed orders of spins that no one atom holds, which could lower some of them.", "Each spin is spread over several atoms or lies between them. The spin density's absolute value adds up to 0.95 μB per formula unit, and the moments within atomic spheres, without their signs, to 0.11. The state that counts as parallel spins has a net moment of 1.00 μB per formula unit."], "on_the_method": {"known_error": "On compounds with a large volume per atom in our tests, it missed measured formation enthalpies by 0.06 eV per atom and volumes by 1.7% on average. Its competing phases and elements may have used any of our builds. Put on one zero, their energies agreed within 0.13 meV per atom in nine of ten, but about one magnetic run in fifty ended in another state."}}, "run_times": {"relaxation_and_ground_state": ["The learned potential PET-MAD, first guess at the structure, which DFT may not use (11 atoms): 11 s on 4 vCPUs (AMD EPYC).", "r²SCAN+rVV10 single point, 2 runs (11 atoms): 14 s (36 k-points, light settings) and 23 s (3×3×3 k-mesh, spin-polarised) on 4 vCPUs (Intel Xeon).", "r²SCAN+rVV10 single point, 11 runs (spin-polarised, light settings): from 6 s (11 atoms, 36 k-points) to 20 s (22 atoms, 20 k-points) on 16 vCPUs (Intel Xeon), summing to 2.5 min.", "r²SCAN+rVV10 relaxation, 6 runs (11 atoms): from 8 s (100 k-points, 2 steps) to 25 s (192 k-points, 4 steps) on 16 vCPUs (Intel Xeon), summing to 92 s.", "r²SCAN+rVV10 single point, 21 runs (spin-polarised): from 19 s (11 atoms, 18 k-points, light settings) to 2.9 min (22 atoms, 50 k-points) on 4 vCPUs (Intel Xeon), summing to 20 min.", "r²SCAN+rVV10 single point, 2 runs (22 atoms, 64 k-points, spin-polarised): 75 to 76 s each on 16 vCPUs (Intel Xeon).", "r²SCAN+rVV10 relaxation (22 atoms, 48 k-points, spin-polarised, 2 steps): 1.7 min on 16 vCPUs (Intel Xeon).", "r²SCAN+rVV10 single point with band energies (22 atoms, 48 k-points, bands at 45 k-points, spin-polarised): 51 s on 16 vCPUs (Intel Xeon).", "r²SCAN+rVV10 single point with band energies (22 atoms, 48 k-points, bands at 12 k-points, spin-polarised): 2.6 min on 4 vCPUs (Intel Xeon).", "Together these used 4.0 vCPU-hours."]}}